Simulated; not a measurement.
{"formula": "C8H8Br2CoN4", "space_group": "I4_122", "property": "magnetic ground state among collinear orders", "method": {"name": "r²SCAN+rVV10", "program": "dft", "known_error": "On insulators without a U in our tests, it told rightly whether a magnet has a net moment or is an antiferromagnet in 124 of 135, missed measured ordered moments by 0.4 μB on average, and gave an order to 9 of 22 that really have none. Its competing phases and elements may have used one too. Put on one zero, their energies agreed within 0.13 meV per atom in nine of ten, but about one magnetic run in fifty ended in another state."}, "notes": ["The moments are spins alone, and a site's is that within a sphere whose radius is about 0.4 of its atom's shortest bond.", "Without a U, the gap in r²SCAN+rVV10 of a compound with moments on an open d shell can be several times too narrow."], "caution": "Some of these results are doubtful; see the notes after them.", "structure": {"cell": {"a": 7.478, "c": 19.612}, "sites": [["Co", "4a", 0, 0, 0], ["C", "8f", 0.583, 0.25, 0.125], ["C", "8f", 0.9403, 0.25, 0.125], ["C", "16g", 0.1621, 0.679, 0.9249], ["N", "16g", 0.1418, 0.6581, 0.1743], ["H", "8f", 0.0849, 0.25, 0.125], ["H", "8f", 0.4386, 0.25, 0.125], ["H", "16g", 0.0919, 0.6141, 0.9663], ["Br", "8d", 0.2437, 0.2437, 0]], "relaxed_in": "r²SCAN+rVV10", "starting_structure": "a measured one from the Crystallography Open Database"}, "values": {"magnetic_order": "antiferromagnetic", "kind_of_order_is_decided_in_this_method": true, "net_moment_μB_per_formula_unit": 0.0, "site_moments_μB": {"Co": [2.56, -2.56], "Br": [0.06, -0.06]}, "list_of_orders": [{"order": "the ground state's order (spins opposed in all of the Co–Co pairs at 6.17 Å and none at 7.48 Å)", "energy_meV_per_magnetic_atom": -5.2}, {"order": "spins opposed in 3/4 of the Co–Co pairs at 6.17 Å and half at 7.48 Å", "energy_meV_per_magnetic_atom": -4.0}, {"order": "spins opposed in half of the Co–Co pairs at 6.17 Å and none at 7.48 Å", "energy_meV_per_magnetic_atom": -2.6}, {"order": "spins opposed in half of the Co–Co pairs at 6.17 Å and all at 7.48 Å", "energy_meV_per_magnetic_atom": -2.6}, {"order": "parallel spins", "energy_meV_per_magnetic_atom": 0}]}, "ground_state": {"method": "r²SCAN+rVV10", "program": "dft", "energy_above_hull_meV_per_atom": 223}, "notes_on_the_results": {"notes": ["By their coarse meshes of k-points, the list's energies can be several meV off.", "Spins are opposed in all of the Co–Co pairs at 6.17 Å and in none at 7.48 Å. The spins form alternating (001) layers, 4.9 Å apart. With its spins parallel, the net moment is 3.00 μB per formula unit, which counts the spin outside the spheres too.", "This is the lowest state found from seven collinear starts. The list's distances and energies, per Co, are from rougher runs with fewer k-points, on the structure relaxed from parallel spins. With the full k-points, and relaxed only where that promised a gain, this state lies 5.2 meV per Co below parallel spins. Relaxing this order promised next to no gain, so its structure is the one to which the parallel start relaxed. The list leaves out further states, from −1.5 up."]}}